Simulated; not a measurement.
{"step": "RuHF4* → RuF4* + H*", "face": "RuAl(110)", "about": "Part of a network of reactions for the thermal atomic layer deposition of RuAl on itself. The slab was cut from the crystal at rev-vdW-DF2's lattice (a = 2.993 Å), and is 6.3 Å thick, with its lowest 50% of atoms held and Al and Ru outermost. In rev-vdW-DF2 its surface energy is 42% above that of the lowest face that was tried, (100), at chemical potentials midway between those of the film's equilibria with its two neighbouring solids. In rev-vdW-DF2's tests of this slab with Cl, CO and an adatom, a finer k-mesh than the energies' moved an energy of adsorption by up to 0.007 eV (0.4%), a wider cell (where the site was the same) by 0.01 eV (0.6%), and more held layers by 0.05 eV (2.7%), where the percentages are of those energies' mean size. The clean slab has no moment in rev-vdW-DF2, but r²SCAN+rVV10 has a magnetic state that is 1 meV an atom lower, which isn't used.", "method": "Plane-wave PAW DFT in our DFT code. rev-vdW-DF2 made the structures and vibrations, from starts that learned potentials proposed, and r²SCAN+rVV10, optB88-vdW and RPBE are single points on those structures. optB88-vdW is close kin to rev-vdW-DF2, so their agreement shows little, and RPBE has no dispersion, so it binds large fragments too weakly. A star marks what is adsorbed. Each fragment is alone in its cell on a clean face, where a film that grows is crowded and rough. Energies are electronic, with no zero-point energy unless they say so. The slab is Al32Ru32, with its lowest 32 atoms held, in a cell of 1.01 nm² by 22.5 Å, with a dipole correction. Its k-mesh is 2×2 shifted for structures and 3×3 for energies, which are extrapolated from a Gaussian smearing of 0.2 eV. Each energy had a search for lower electronic states. rev-vdW-DF2's also tested for a magnet, and the other methods have spin only where it found one. Wavenumbers are with the slab held still, so by the reduced mass the stretch of a bond to one of its atoms is too low, by up to about half where that atom is much the lighter. Reactants and products are each at their lowest found, and apart, from runs that aren't among those timed here. Atoms count as bonded within 1.22 times the sum of their covalent radii plus 0.1 Å, and hollows of different stacking aren't told apart.", "search": "The learned potential PET-MAD began 18 scans and 40 guesses with the bonds half made, and refined the lowest, which it also tried at 24 other places. Another learned potential climbed from 32 copies of the lowest tops. DFT tried 2 of the lowest paths, and a lower one may exist. Moves between sites and conformers are taken to be faster than the step. One calculator jumped between all these structures, which is the likely cause of any warning on its trajectory's energy.", "known_errors": ["Against 15 barriers of small molecules on Ru, Rh, Ir and NiAl, derived from measurements (three are those of functionals that match molecular beams, one of them RPBE), the mean absolute error was 0.41 eV (46% of the mean size) in rev-vdW-DF2, 0.50 (55%) in r²SCAN+rVV10, 0.35 (39%) in optB88-vdW and 0.16 (18%) in RPBE. On average rev-vdW-DF2 put the 7 from the gas 0.56 eV (77%) too low, the 5 splittings on the surface 0.29 eV (31%) too low and the 3 recombinations 0.28 eV (22%) too high. In rev-vdW-DF2, 29 differences between them of over 0.2 eV (0.87 on average) were 58% off, and 86% had the right sign. So rev-vdW-DF2 missed our pass mark (0.2 eV and 25%, with differences under 50% off and 85% right in sign). RPBE met it. Trends between faces are barely tested. No measured case had a halogen, a precursor or a large ligand, or was on Mo or a silicide.", "In all 26 whole reactions that were checked against tabulated enthalpies (of metal halides, carbonyls and RuO₄), all four methods put the way from the gaseous precursor to the film too far uphill, by a mean 1.6 to 1.9 eV a molecule (47% to 57% of the mean size). Their spread doesn't show this error, and how it's shared among the steps is unknown.", "A random 162 steps were searched again on PET-MAD alone, about three times as hard and from another seed. In rev-vdW-DF2 its top was over 0.1 eV lower (about 14% of a typical barrier) in 24, and that much higher in 11. Only 10 of the lower ones were converged saddles that lead to the products, and those were at most 0.5 eV lower.", "As a test of the program alone, VASP made r²SCAN+rVV10 single points on the same structures for 1099 steps of smaller fragments without spin. Its barriers differed from our DFT code's by a mean 0.004 eV (0.6% of their mean size), and by at most 0.03."], "outcome": "The top is a saddle that was converged on DFT's forces, with a negative curvature along its mode. DFT relaxations from its two sides gave the structures before and after it. Those could stop at 0.05 eV/Å, so either may be a shelf and no true minimum.", "top_above_the_reactants_eV": {"rev-vdW-DF2": 0.17, "r²SCAN+rVV10": 0.14, "optB88-vdW": 0.18, "RPBE": 0.16, "range": "0.04 eV, 25% of their mean size (0.04 eV without RPBE)"}, "reaction_energy_eV": {"rev-vdW-DF2": -0.72, "r²SCAN+rVV10": -0.76, "optB88-vdW": -0.85, "RPBE": -0.56, "range": "0.29 eV, 40% of their mean size (0.13 eV without RPBE)", "signs": "agree"}, "rates": {"about": "By transition-state theory, at kT/h over the highest in free energy of the top and the two sides, with no tunnelling, diffusion or count of equivalent paths. Where two fragments meet, a constant is per site, and is to be multiplied by both coverages. The adsorbate's atoms vibrate harmonically on a rigid slab, with imaginary modes and those under 50 cm⁻¹ raised to that, which understates the entropy of what is loosely bound.", "°C": [200, 300, 400], "forward": {"rev-vdW-DF2_zero_point_change_to_the_top_eV": -0.07, "rev-vdW-DF2_prefactor_over_the_top_at_300_°C_per_s": "2.6e+13", "log10_rate_constant_per_s": {"rev-vdW-DF2": [12.3, 12.6, 12.8], "r²SCAN+rVV10": [12.6, 12.8, 13.0], "optB88-vdW": [12.2, 12.5, 12.7], "RPBE": [12.4, 12.7, 12.8], "range": [0.4, 0.3, 0.3], "range_without_RPBE": [0.4, 0.3, 0.3]}}, "backward": {"rev-vdW-DF2_zero_point_change_to_the_top_eV": -0.04, "rev-vdW-DF2_prefactor_over_the_top_at_300_°C_per_s": "3.3e+13", "log10_rate_constant_per_s": {"rev-vdW-DF2": [4.4, 6.1, 7.3], "r²SCAN+rVV10": [4.3, 6.0, 7.2], "optB88-vdW": [2.9, 4.9, 6.2], "RPBE": [6.3, 7.6, 8.5], "range": [3.4, 2.7, 2.3], "range_without_RPBE": [1.5, 1.2, 1.1]}}}, "in_rev-vdW-DF2": {"apart": {"RuHF4*": "Ru to 2 Al and 2 Ru; F to 1 Al (×2); F to 1 Ru; H to 1 Ru", "RuF4*": "Ru to 4 Al and 1 Ru; F to 1 Al (×4)", "H*": "H to 2 Ru"}, "along_the_path": {"before": {"eV_against_the_top_on_the_structures_mesh": -0.18, "parting_Ru1–H6_Å": 1.73, "bonded": "Ru to 2 Al and 2 Ru; F to 1 Al (×2); F to 1 Ru; H to 1 Ru"}, "top": {"eV_against_the_top_on_the_structures_mesh": 0.0, "parting_Ru1–H6_Å": 2.23, "bonded": "Ru to 2 Al and 2 Ru; F to 1 Al (×2); F to 1 Ru; H to 1 Ru"}, "after": {"eV_against_the_top_on_the_structures_mesh": -0.37, "parting_Ru1–H6_Å": 2.96, "bonded": "Ru to 2 Al and 2 Ru; F to 1 Al (×2); F to 1 Ru; H to 2 Ru"}}, "at_the_top": {"bonds_to_the_slab_Å": {"Ru1–Ru(s)": [2.39, 2.6], "Ru1–Al(s)": [2.85, 2.85], "F2–Al(s)": [1.83], "F4–Al(s)": [1.83], "F5–Ru(s)": [2.16], "H6–Ru(s)": [1.69]}, "own_bonds_Å": {"Ru1–F2": 2.08, "Ru1–F3": 1.9, "Ru1–F4": 2.08, "Ru1–F5": 2.02}, "bader_charge_e": -1.73, "bader_charges_e": {"Ru1": 1.15, "F2": -0.78, "F3": -0.55, "F4": -0.78, "F5": -0.59, "H6": -0.17}, "work_function_eV": {"clean": 4.91, "with_it": 6.08}, "d_band_centre_of_the_bonded_atoms_when_clean_eV": -0.83, "largest_move_of_a_slab_atom_Å": 0.22, "wavenumbers_cm-1": "577i 68 75 109 117 146 158 183 213 243 266 342 358 422 428 439 587 1681", "structure_Å": "Ru1 0.00 0.00 1.97; F2 -1.74 1.14 2.01; F3 0.38 0.54 3.75; F4 1.65 -1.26 2.01; F5 -1.16 -1.64 2.17; H6 1.27 1.76 1.45; Al(s) -1.95 1.08 0.20; Al(s) 1.67 -1.48 0.20; Ru(s) -1.00 -1.41 0.03; Ru(s) 0.77 1.09 -0.01"}}, "notes_on_the_results": {"doubts": ["RuF4* has a moment, but r²SCAN+rVV10 would make the whole slab a magnet. So that method ran without spin, and its energy includes rev-vdW-DF2's change with spin, of -0.00 eV."]}, "run_times": ["a search for a fragment's poses with the learned potential PET-MAD (70 atoms): 621 s on 16 vCPUs (AMD EPYC).", "a search for a step's saddles with the learned potential PET-MAD (70 atoms): 912 s on 16 vCPUs (Intel Xeon).", "rev-vdW-DF2 search for a saddle and its ends in our DFT code, with the learned potential PET-MAD choosing the steps, 2 runs (70 atoms): 371 to 1,803 s each on 16 vCPUs (AMD EPYC, Intel Xeon).", "rev-vdW-DF2 relaxation of a slab in our DFT code (64 atoms): 22 s on 16 vCPUs (AMD EPYC).", "rev-vdW-DF2 single point on a slab in our DFT code, with a search for lower electronic states, 3 runs (64 to 70 atoms): 40 to 566 s each on 16 vCPUs (Intel Xeon).", "r²SCAN+rVV10 single point on a slab in our DFT code, with a search for lower electronic states, 2 runs (64 to 70 atoms): 60 to 79 s each on 16 vCPUs (AMD EPYC).", "optB88-vdW single point on a slab in our DFT code, with a search for lower electronic states, 2 runs (64 to 70 atoms): 36 to 61 s each on 16 vCPUs (AMD EPYC, Intel Xeon).", "RPBE single point on a slab in our DFT code, with a search for lower electronic states, 2 runs (64 to 70 atoms): 22 to 30 s each on 16 vCPUs (Intel Xeon).", "searches for saddles and their ends with a learned potential, and not DFT (70 atoms): 23 s on one shared H100.", "rev-vdW-DF2 force constants of an adsorbate by finite differences in our DFT code (70 atoms): 437 s on 16 vCPUs (AMD EPYC)."]}